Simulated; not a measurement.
{"material": "amorphous P₀.₉Ta₀.₁O₂.₅ on GaN", "family": "amorphous insulators on GaN and silicon carbide", "design": {"channel": "GaN", "host": "P", "guest": "Ta", "share": 0.1, "nitrogen": 0}, "what": "one periodic stack of amorphous P₀.₉Ta₀.₁O₂.₅ and GaN(0001), with two interfaces", "formula": "Ga120Ta3H18N120O89P29", "method": "Quenched from the melt with the learned potential PET-MAD, and partly relaxed in r²SCAN with the channel's inner planes held. The barriers use this stack's line-up, HSE06 edges for the channel, and dielectric-dependent PBE0 edges for the vibrating glass. The channel is two mirrored halves, whose backs are capped with hydrogen and face each other across a gap.", "check_against_measurements": {"summary": "Barriers for holes were compared with 18 photoemission values from three groups, mostly of simple oxides on GaN. A change of insulator within one group's values was 0.63 eV off, against 1.03 eV for predicting no change, but among the metal oxides alone it was hardly better than predicting no change. Barriers for electrons failed the same check (1.6 eV off, no better than no change), and oxynitrides, the interface's own dipole and the other properties are unchecked.", "properties": {"barrier for holes": {"bar": "missed, with an error in a change of 0.63 eV, where 0.5 was allowed and predicting no change gives 1.03", "least_change_taken_as_resolved": "0.65 eV"}}, "failed": {"barrier for electrons": "an error in a change of 1.63 eV, against a bar of 0.50 and 1.60 for predicting no change"}}, "known_limit": "Against 12 measured cases on GaN and SiC, ten of this method's conduction edges were within about 0.8 eV, as often high as low. MgO's was about 3 eV too low, and that of an oxide of Al and Ti 1.5 eV too high. So a change in the barrier for electrons between insulators was no better than predicting none.", "caveats": ["By our own rule, a cell is partly crystallised if its cations' strongest Bragg peak is over half a perfect crystal's. Glassy ones have 0.15 to 0.4 of it, and some lie between.", "The hybrid's gaps of these glasses can miss those of real films by about 2 eV either way. Silica's is 9.9 eV against a measured 8.9 (Afanas'ev and Stesmans, 2000), and MgO's barriers on GaN are 2.3 eV for holes and 0.1 for electrons, against a measured 1.2 and 2.8 (Supardan and colleagues, 2019)."], "quench_ps": 13.8, "partly_crystallised": false, "strongest_bragg_peak_of_the_cations": 0.301, "barriers_ev": {"electrons": 3.378, "holes": 1.875}, "r2scan_gap_at_one_k_point_ev": 1.163, "largest_force_left_ev_angstrom": 0.17, "structure_from_learned_potential": {"lattice_angstrom": [[9.567, 5.524, 0.0], [-9.567, 5.524, 0.0], [0.0, 0.0, 50.027]], "sites_fractional": [["Ga", 0.0011, 0.4966, 0.5614], ["Ga", 0.1678, 0.8293, 0.5615], ["Ga", 0.0079, 0.0117, 0.5629], ["Ga", 0.1743, 0.3377, 0.5573], ["Ga", 0.3452, 0.6743, 0.5631], ["Ga", 0.3349, 0.1608, 0.5615], ["Ga", 0.498, 0.5047, 0.5619], ["Ga", 0.67, 0.8355, 0.5609], ["Ga", 0.5049, 0.0021, 0.558], ["Ga", 0.6683, 0.3347, 0.5576], ["Ga", 0.8343, 0.6683, 0.56], ["Ga", 0.8339, 0.1698, 0.5615], ["N", 0.1654, 0.6616, 0.5489], ["N", 0.3334, 0.996, 0.5477], ["N", 0.1724, 0.167, 0.5478], ["N", 0.3366, 0.5053, 0.5469], ["N", 0.5068, 0.8371, 0.5469], ["N", 0.4963, 0.3301, 0.548], ["N", 0.6673, 0.6676, 0.5479], ["N", 0.8393, 0.0054, 0.5498], ["N", 0.6712, 0.1695, 0.5471], ["N", 0.8398, 0.5034, 0.5472], ["N", 0.0003, 0.8391, 0.5493], ["N", 0.0018, 0.3317, 0.5481], ["Ga", 0.1668, 0.6658, 0.5097], ["Ga", 0.3327, 0.9994, 0.5088], ["Ga", 0.1674, 0.1656, 0.5087], ["Ga", 0.335, 0.5021, 0.5086], ["Ga", 0.5002, 0.8325, 0.5087], ["Ga", 0.4983, 0.3327, 0.5091], ["Ga", 0.6661, 0.6664, 0.5091], ["Ga", 0.8343, 0.0006, 0.5097], ["Ga", 0.6675, 0.1668, 0.5082], ["Ga", 0.8353, 0.5013, 0.5085], ["Ga", 0.0, 0.8345, 0.5096], ["Ga", 0.9997, 0.3334, 0.5088], ["N", 0.0, 0.5, 0.4961], ["N", 0.1667, 0.8333, 0.4961], ["N", 0.0, 0.0, 0.4961], ["N", 0.1667, 0.3333, 0.4961], ["N", 0.3333, 0.6667, 0.4961], ["N", 0.3333, 0.1667, 0.4961], ["N", 0.5, 0.5, 0.4961], ["N", 0.6667, 0.8333, 0.4961], ["N", 0.5, 0.0, 0.4961], ["N", 0.6667, 0.3333, 0.4961], ["N", 0.8333, 0.6667, 0.4961], ["N", 0.8333, 0.1667, 0.4961], ["Ga", 0.0, 0.5, 0.457], ["Ga", 0.1667, 0.8333, 0.457], ["Ga", 0.0, 0.0, 0.457], ["Ga", 0.1667, 0.3333, 0.457], ["Ga", 0.3333, 0.6667, 0.457], ["Ga", 0.3333, 0.1667, 0.457], ["Ga", 0.5, 0.5, 0.457], ["Ga", 0.6667, 0.8333, 0.457], ["Ga", 0.5, 0.0, 0.457], ["Ga", 0.6667, 0.3333, 0.457], ["Ga", 0.8333, 0.6667, 0.457], ["Ga", 0.8333, 0.1667, 0.457], ["N", 0.1667, 0.6667, 0.4442], ["N", 0.3333, 1.0, 0.4442], ["N", 0.1667, 0.1667, 0.4442], ["N", 0.3333, 0.5, 0.4442], ["N", 0.5, 0.8333, 0.4442], ["N", 0.5, 0.3333, 0.4442], ["N", 0.6667, 0.6667, 0.4442], ["N", 0.8333, 1.0, 0.4442], ["N", 0.6667, 0.1667, 0.4442], ["N", 0.8333, 0.5, 0.4442], ["N", 0.0, 0.8333, 0.4442], ["N", 1.0, 0.3333, 0.4442], ["Ga", 0.1667, 0.6667, 0.4051], ["Ga", 0.3333, 1.0, 0.4051], ["Ga", 0.1667, 0.1667, 0.4051], ["Ga", 0.3333, 0.5, 0.4051], ["Ga", 0.5, 0.8333, 0.4051], ["Ga", 0.5, 0.3333, 0.4051], ["Ga", 0.6667, 0.6667, 0.4051], ["Ga", 0.8333, 1.0, 0.4051], ["Ga", 0.6667, 0.1667, 0.4051], ["Ga", 0.8333, 0.5, 0.4051], ["Ga", 0.0, 0.8333, 0.4051], ["Ga", 1.0, 0.3333, 0.4051], ["N", 0.0, 0.5, 0.3923], ["N", 0.1667, 0.8333, 0.3923], ["N", 0.0, 0.0, 0.3923], ["N", 0.1667, 0.3333, 0.3923], ["N", 0.3333, 0.6667, 0.3923], ["N", 0.3333, 0.1667, 0.3923], ["N", 0.5, 0.5, 0.3923], ["N", 0.6667, 0.8333, 0.3923], ["N", 0.5, 0.0, 0.3923], ["N", 0.6667, 0.3333, 0.3923], ["N", 0.8333, 0.6667, 0.3923], ["N", 0.8333, 0.1667, 0.3923], ["Ga", 0.0, 0.5, 0.3532], ["Ga", 0.1667, 0.8333, 0.3532], ["Ga", 0.0, 0.0, 0.3532], ["Ga", 0.1667, 0.3333, 0.3532], ["Ga", 0.3333, 0.6667, 0.3532], ["Ga", 0.3333, 0.1667, 0.3532], ["Ga", 0.5, 0.5, 0.3532], ["Ga", 0.6667, 0.8333, 0.3532], ["Ga", 0.5, 0.0, 0.3532], ["Ga", 0.6667, 0.3333, 0.3532], ["Ga", 0.8333, 0.6667, 0.3532], ["Ga", 0.8333, 0.1667, 0.3532], ["N", 0.1667, 0.6667, 0.3404], ["N", 0.3333, 1.0, 0.3404], ["N", 0.1667, 0.1667, 0.3404], ["N", 0.3333, 0.5, 0.3404], ["N", 0.5, 0.8333, 0.3404], ["N", 0.5, 0.3333, 0.3404], ["N", 0.6667, 0.6667, 0.3404], ["N", 0.8333, 1.0, 0.3404], ["N", 0.6667, 0.1667, 0.3404], ["N", 0.8333, 0.5, 0.3404], ["N", 0.0, 0.8333, 0.3404], ["N", 1.0, 0.3333, 0.3404], ["H", 0.3333, 1.0, 0.32], ["H", 0.1667, 0.1667, 0.32], ["H", 0.3333, 0.5, 0.32], ["H", 0.5, 0.8333, 0.32], ["H", 0.6667, 0.6667, 0.32], ["H", 0.6667, 0.1667, 0.32], ["H", 0.8333, 0.5, 0.32], ["H", 0.0, 0.8333, 0.32], ["H", 1.0, 0.3333, 0.32], ["Ga", 0.0023, 0.4989, 0.0002], ["Ga", 0.1637, 0.8297, 0.002], ["Ga", 0.0001, 0.9947, 0.001], ["Ga", 0.1679, 0.3325, 0.0006], ["Ga", 0.3322, 0.6632, 0.0022], ["Ga", 0.3325, 0.1653, 0.9986], ["Ga", 0.5024, 0.5021, 0.0005], ["Ga", 0.6669, 0.8332, 0.9994], ["Ga", 0.5036, 0.9968, 0.9986], ["Ga", 0.6675, 0.3313, 0.9998], ["Ga", 0.8288, 0.6609, 0.002], ["Ga", 0.8364, 0.1653, 0.0001], ["N", 0.1654, 0.6647, 0.0138], ["N", 0.3318, 0.9985, 0.0125], ["N", 0.1671, 0.1659, 0.0124], ["N", 0.3344, 0.4967, 0.0135], ["N", 0.4972, 0.829, 0.0131], ["N", 0.5001, 0.3314, 0.0116], ["N", 0.6647, 0.6647, 0.0149], ["N", 0.8354, 0.9989, 0.0126], ["N", 0.6682, 0.1648, 0.0123], ["N", 0.8347, 0.4944, 0.0126], ["N", 0.9954, 0.8274, 0.014], ["N", 0.0004, 0.3314, 0.0129], ["Ga", 0.1663, 0.6663, 0.0524], ["Ga", 0.3336, 0.0004, 0.0516], ["Ga", 0.1673, 0.1669, 0.0517], ["Ga", 0.334, 0.4995, 0.0522], ["Ga", 0.5002, 0.8332, 0.0519], ["Ga", 0.5, 0.3332, 0.0514], ["Ga", 0.6661, 0.6666, 0.0526], ["Ga", 0.8333, 0.9994, 0.0517], ["Ga", 0.6667, 0.1661, 0.0515], ["Ga", 0.8336, 0.499, 0.0519], ["Ga", 0.9991, 0.8325, 0.0525], ["Ga", 0.9999, 0.3329, 0.0519], ["N", 0.0, 0.5, 0.0647], ["N", 0.1667, 0.8333, 0.0647], ["N", 0.0, 0.0, 0.0647], ["N", 0.1667, 0.3333, 0.0647], ["N", 0.3333, 0.6667, 0.0647], ["N", 0.3333, 0.1667, 0.0647], ["N", 0.5, 0.5, 0.0647], ["N", 0.6667, 0.8333, 0.0647], ["N", 0.5, 0.0, 0.0647], ["N", 0.6667, 0.3333, 0.0647], ["N", 0.8333, 0.6667, 0.0647], ["N", 0.8333, 0.1667, 0.0647], ["Ga", 0.0, 0.5, 0.1038], ["Ga", 0.1667, 0.8333, 0.1038], ["Ga", 0.0, 0.0, 0.1038], ["Ga", 0.1667, 0.3333, 0.1038], ["Ga", 0.3333, 0.6667, 0.1038], ["Ga", 0.3333, 0.1667, 0.1038], ["Ga", 0.5, 0.5, 0.1038], ["Ga", 0.6667, 0.8333, 0.1038], ["Ga", 0.5, 0.0, 0.1038], ["Ga", 0.6667, 0.3333, 0.1038], ["Ga", 0.8333, 0.6667, 0.1038], ["Ga", 0.8333, 0.1667, 0.1038], ["N", 0.1667, 0.6667, 0.1166], ["N", 0.3333, 1.0, 0.1166], ["N", 0.1667, 0.1667, 0.1166], ["N", 0.3333, 0.5, 0.1166], ["N", 0.5, 0.8333, 0.1166], ["N", 0.5, 0.3333, 0.1166], ["N", 0.6667, 0.6667, 0.1166], ["N", 0.8333, 1.0, 0.1166], ["N", 0.6667, 0.1667, 0.1166], ["N", 0.8333, 0.5, 0.1166], ["N", 0.0, 0.8333, 0.1166], ["N", 1.0, 0.3333, 0.1166], ["Ga", 0.1667, 0.6667, 0.1557], ["Ga", 0.3333, 1.0, 0.1557], ["Ga", 0.1667, 0.1667, 0.1557], ["Ga", 0.3333, 0.5, 0.1557], ["Ga", 0.5, 0.8333, 0.1557], ["Ga", 0.5, 0.3333, 0.1557], ["Ga", 0.6667, 0.6667, 0.1557], ["Ga", 0.8333, 1.0, 0.1557], ["Ga", 0.6667, 0.1667, 0.1557], ["Ga", 0.8333, 0.5, 0.1557], ["Ga", 0.0, 0.8333, 0.1557], ["Ga", 1.0, 0.3333, 0.1557], ["N", 0.0, 0.5, 0.1685], ["N", 0.1667, 0.8333, 0.1685], ["N", 0.0, 0.0, 0.1685], ["N", 0.1667, 0.3333, 0.1685], ["N", 0.3333, 0.6667, 0.1685], ["N", 0.3333, 0.1667, 0.1685], ["N", 0.5, 0.5, 0.1685], ["N", 0.6667, 0.8333, 0.1685], ["N", 0.5, 0.0, 0.1685], ["N", 0.6667, 0.3333, 0.1685], ["N", 0.8333, 0.6667, 0.1685], ["N", 0.8333, 0.1667, 0.1685], ["Ga", 0.0, 0.5, 0.2077], ["Ga", 0.1667, 0.8333, 0.2077], ["Ga", 0.0, 0.0, 0.2077], ["Ga", 0.1667, 0.3333, 0.2077], ["Ga", 0.3333, 0.6667, 0.2077], ["Ga", 0.3333, 0.1667, 0.2077], ["Ga", 0.5, 0.5, 0.2077], ["Ga", 0.6667, 0.8333, 0.2077], ["Ga", 0.5, 0.0, 0.2077], ["Ga", 0.6667, 0.3333, 0.2077], ["Ga", 0.8333, 0.6667, 0.2077], ["Ga", 0.8333, 0.1667, 0.2077], ["N", 0.1667, 0.6667, 0.2205], ["N", 0.3333, 1.0, 0.2205], ["N", 0.1667, 0.1667, 0.2205], ["N", 0.3333, 0.5, 0.2205], ["N", 0.5, 0.8333, 0.2205], ["N", 0.5, 0.3333, 0.2205], ["N", 0.6667, 0.6667, 0.2205], ["N", 0.8333, 1.0, 0.2205], ["N", 0.6667, 0.1667, 0.2205], ["N", 0.8333, 0.5, 0.2205], ["N", 0.0, 0.8333, 0.2205], ["N", 1.0, 0.3333, 0.2205], ["H", 0.3333, 1.0, 0.2408], ["H", 0.1667, 0.1667, 0.2408], ["H", 0.3333, 0.5, 0.2408], ["H", 0.5, 0.8333, 0.2408], ["H", 0.6667, 0.6667, 0.2408], ["H", 0.6667, 0.1667, 0.2408], ["H", 0.8333, 0.5, 0.2408], ["H", 0.0, 0.8333, 0.2408], ["H", 1.0, 0.3333, 0.2408], ["O", 0.5267, 0.0143, 0.595], ["O", 0.2816, 0.2958, 0.7284], ["O", 0.2002, 0.5198, 0.9243], ["O", 0.4567, 0.5173, 0.8632], ["O", 0.1772, 0.3745, 0.9641], ["O", 0.6921, 0.6697, 0.9246], ["P", 0.4177, 0.8873, 0.6103], ["O", 0.7308, 0.7953, 0.9675], ["O", 0.1124, 0.8534, 0.8384], ["O", 0.7851, 0.6052, 0.9663], ["P", 0.3724, 0.3946, 0.8391], ["O", 0.0812, 0.3406, 0.7094], ["P", 0.1423, 0.4834, 0.8945], ["O", 0.8399, 0.2844, 0.7779], ["O", 0.2336, 0.6893, 0.7612], ["P", 0.1363, 0.2399, 0.6135], ["P", 0.5586, 0.7367, 0.6138], ["O", 0.045, 0.0988, 0.6002], ["P", 0.0817, 0.8968, 0.9486], ["P", 0.7967, 0.1428, 0.7926], ["P", 0.0617, 0.9132, 0.8614], ["O", 0.9046, 0.1445, 0.867], ["O", 0.0196, 0.0323, 0.6747], ["O", 0.8603, 0.3385, 0.6418], ["O", 0.2889, 0.4862, 0.8334], ["O", 0.3122, 0.7784, 0.591], ["O", 0.6972, 0.3652, 0.594], ["O", 0.3899, 0.9592, 0.76], ["O", 0.0058, 0.4636, 0.5997], ["P", 0.089, 0.469, 0.694], ["O", 0.5332, 0.5428, 0.9638], ["O", 0.8502, 0.1588, 0.9622], ["O", 0.5337, 0.4596, 0.5959], ["O", 0.4073, 0.6956, 0.7263], ["O", 0.7983, 0.6279, 0.5966], ["O", 0.2691, 0.2655, 0.8542], ["P", 0.1772, 0.5071, 0.955], ["P", 0.2675, 0.6185, 0.737], ["P", 0.7228, 0.0407, 0.9477], ["O", 0.2451, 0.2509, 0.6344], ["O", 0.4683, 0.1929, 0.9256], ["O", 0.2123, 0.8251, 0.7976], ["P", 0.2225, 0.9711, 0.6149], ["O", 0.7348, 0.9446, 0.8314], ["O", 0.4527, 0.6452, 0.5915], ["O", 0.75, 0.9613, 0.9269], ["O", 0.8565, 0.0636, 0.7792], ["O", 0.8615, 0.1986, 0.8215], ["P", 0.8665, 0.422, 0.7942], ["P", 0.2207, 0.8082, 0.8288], ["O", 0.8337, 0.2039, 0.5988], ["P", 0.794, 0.0878, 0.8461], ["O", 0.5869, 0.6656, 0.6352], ["P", 0.5876, 0.3322, 0.6518], ["O", 0.1387, 0.5833, 0.7172], ["O", 0.5358, 0.197, 0.6394], ["P", 0.5594, 0.1712, 0.9474], ["O", 0.1838, 0.0166, 0.8789], ["P", 0.8674, 0.446, 0.6652], ["O", 0.6477, 0.1178, 0.9322], ["O", 0.2232, 0.0035, 0.933], ["P", 0.3746, 0.5953, 0.8559], ["O", 0.129, 0.8126, 0.9656], ["O", 0.1535, 0.5198, 0.6682], ["P", 0.0402, 0.1199, 0.7758], ["O", 0.6394, 0.0567, 0.7962], ["O", 0.4564, 0.0589, 0.9661], ["O", 0.1391, 0.9784, 0.638], ["P", 0.3089, 0.2841, 0.665], ["O", 0.0405, 0.2878, 0.6287], ["O", 0.4763, 0.3653, 0.6635], ["O", 0.7461, 0.4036, 0.8091], ["O", 0.986, 0.0389, 0.905], ["O", 0.9711, 0.8105, 0.9291], ["O", 0.7056, 0.3685, 0.6739], ["O", 0.2672, 0.2296, 0.912], ["O", 0.3076, 0.1058, 0.5986], ["O", 0.0199, 0.0166, 0.8494], ["O", 0.4626, 0.3933, 0.8185], ["P", 0.6836, 0.6507, 0.955], ["O", 0.1427, 0.8815, 0.6845], ["O", 0.2698, 0.3746, 0.6781], ["O", 0.6766, 0.4713, 0.635], ["O", 0.1314, 0.343, 0.8886], ["O", 0.2168, 0.4682, 0.7495], ["O", 0.4262, 0.8093, 0.7952], ["O", 0.0405, 0.5008, 0.9633], ["O", 0.0398, 0.9926, 0.7685], ["O", 0.2907, 0.5973, 0.8804], ["O", 0.9352, 0.5906, 0.6571], ["O", 0.0472, 0.9922, 0.9655], ["O", 0.305, 0.6402, 0.9655], ["O", 0.0273, 0.5067, 0.889], ["P", 0.9333, 0.3283, 0.6156], ["P", 0.1261, 0.9912, 0.6721], ["O", 0.6848, 0.8521, 0.5978], ["O", 0.1077, 0.215, 0.7984], ["O", 0.0085, 0.5342, 0.7903], ["O", 0.4859, 0.8236, 0.6278], ["O", 0.47, 0.7431, 0.8467], ["P", 0.3249, 0.8342, 0.776], ["P", 0.6767, 0.4849, 0.6041], ["P", 0.3133, 0.1669, 0.9332], ["O", 0.6502, 0.0767, 0.8521], ["O", 0.1223, 0.8534, 0.5966], ["O", 0.6554, 0.3066, 0.9618], ["O", 0.3266, 0.2191, 0.9619], ["O", 0.0431, 0.2131, 0.7498], ["O", 0.3742, 0.928, 0.8364], ["P", 0.1695, 0.324, 0.7334], ["O", 0.3297, 0.9302, 0.6284], ["O", 0.2196, 0.3546, 0.5934], ["O", 0.1882, 0.6713, 0.8387], ["O", 0.7092, 0.8277, 0.8796], ["Ta", 0.538, 0.9149, 0.8254], ["Ta", 0.1055, 0.1574, 0.8794], ["Ta", 0.8239, 0.8458, 0.9045], ["O", 0.6187, 0.9524, 0.9697], ["O", 0.2816, 0.1397, 0.6744], ["O", 0.9223, 0.4075, 0.6913], ["O", 0.9396, 0.7992, 0.8768]]}, "structure_after_r2scan": {"lattice_angstrom": [[9.567, 5.524, 0.0], [-9.567, 5.524, 0.0], [0.0, 0.0, 50.027]], "sites_fractional": [["Ga", 0.0015, 0.4969, 0.5614], ["Ga", 0.168, 0.8296, 0.5616], ["Ga", 0.0076, 0.0114, 0.5631], ["Ga", 0.174, 0.3372, 0.5574], ["Ga", 0.3452, 0.6747, 0.563], ["Ga", 0.3348, 0.1613, 0.5615], ["Ga", 0.4968, 0.5048, 0.5616], ["Ga", 0.6696, 0.8355, 0.5609], ["Ga", 0.5046, 0.0023, 0.558], ["Ga", 0.6675, 0.3345, 0.5583], ["Ga", 0.8327, 0.6668, 0.5606], ["Ga", 0.8342, 0.1702, 0.5617], ["N", 0.1652, 0.6621, 0.5487], ["N", 0.3331, 0.9964, 0.5477], ["N", 0.1721, 0.1666, 0.5478], ["N", 0.3358, 0.5053, 0.5467], ["N", 0.5067, 0.8376, 0.5468], ["N", 0.4965, 0.3299, 0.5478], ["N", 0.6671, 0.6676, 0.5479], ["N", 0.8392, 0.0058, 0.5498], ["N", 0.6715, 0.1701, 0.5474], ["N", 0.8392, 0.5029, 0.5476], ["N", 0.9988, 0.8377, 0.5495], ["N", 0.0017, 0.3319, 0.548], ["Ga", 0.1667, 0.6658, 0.5097], ["Ga", 0.3327, 0.9995, 0.5089], ["Ga", 0.1674, 0.1656, 0.5088], ["Ga", 0.3349, 0.5021, 0.5086], ["Ga", 0.5003, 0.8327, 0.5087], ["Ga", 0.4984, 0.3326, 0.5091], ["Ga", 0.6663, 0.6665, 0.5092], ["Ga", 0.8344, 0.0008, 0.5098], ["Ga", 0.6676, 0.1671, 0.5085], ["Ga", 0.8352, 0.5013, 0.5088], ["Ga", 0.9995, 0.8342, 0.5099], ["Ga", 0.9997, 0.3334, 0.5089], ["N", 0.0, 0.5, 0.4961], ["N", 0.1667, 0.8333, 0.4961], ["N", 0.0, 0.0, 0.4961], ["N", 0.1667, 0.3333, 0.4961], ["N", 0.3333, 0.6667, 0.4961], ["N", 0.3333, 0.1667, 0.4961], ["N", 0.5, 0.5, 0.4961], ["N", 0.6667, 0.8333, 0.4961], ["N", 0.5, 0.0, 0.4961], ["N", 0.6667, 0.3333, 0.4961], ["N", 0.8333, 0.6667, 0.4961], ["N", 0.8333, 0.1667, 0.4961], ["Ga", 0.0, 0.5, 0.457], ["Ga", 0.1667, 0.8333, 0.457], ["Ga", 0.0, 0.0, 0.457], ["Ga", 0.1667, 0.3333, 0.457], ["Ga", 0.3333, 0.6667, 0.457], ["Ga", 0.3333, 0.1667, 0.457], ["Ga", 0.5, 0.5, 0.457], ["Ga", 0.6667, 0.8333, 0.457], ["Ga", 0.5, 0.0, 0.457], ["Ga", 0.6667, 0.3333, 0.457], ["Ga", 0.8333, 0.6667, 0.457], ["Ga", 0.8333, 0.1667, 0.457], ["N", 0.1667, 0.6667, 0.4442], ["N", 0.3333, 1.0, 0.4442], ["N", 0.1667, 0.1667, 0.4442], ["N", 0.3333, 0.5, 0.4442], ["N", 0.5, 0.8333, 0.4442], ["N", 0.5, 0.3333, 0.4442], ["N", 0.6667, 0.6667, 0.4442], ["N", 0.8333, 1.0, 0.4442], ["N", 0.6667, 0.1667, 0.4442], ["N", 0.8333, 0.5, 0.4442], ["N", 0.0, 0.8333, 0.4442], ["N", 1.0, 0.3333, 0.4442], ["Ga", 0.1667, 0.6667, 0.4051], ["Ga", 0.3333, 1.0, 0.4051], ["Ga", 0.1667, 0.1667, 0.4051], ["Ga", 0.3333, 0.5, 0.4051], ["Ga", 0.5, 0.8333, 0.4051], ["Ga", 0.5, 0.3333, 0.4051], ["Ga", 0.6667, 0.6667, 0.4051], ["Ga", 0.8333, 1.0, 0.4051], ["Ga", 0.6667, 0.1667, 0.4051], ["Ga", 0.8333, 0.5, 0.4051], ["Ga", 0.0, 0.8333, 0.4051], ["Ga", 1.0, 0.3333, 0.4051], ["N", 0.0, 0.5, 0.3923], ["N", 0.1667, 0.8333, 0.3923], ["N", 0.0, 0.0, 0.3923], ["N", 0.1667, 0.3333, 0.3923], ["N", 0.3333, 0.6667, 0.3923], ["N", 0.3333, 0.1667, 0.3923], ["N", 0.5, 0.5, 0.3923], ["N", 0.6667, 0.8333, 0.3923], ["N", 0.5, 0.0, 0.3923], ["N", 0.6667, 0.3333, 0.3923], ["N", 0.8333, 0.6667, 0.3923], ["N", 0.8333, 0.1667, 0.3923], ["Ga", 0.0, 0.5, 0.3532], ["Ga", 0.1667, 0.8333, 0.3532], ["Ga", 0.0, 0.0, 0.3532], ["Ga", 0.1667, 0.3333, 0.3532], ["Ga", 0.3333, 0.6667, 0.3532], ["Ga", 0.3333, 0.1667, 0.3532], ["Ga", 0.5, 0.5, 0.3532], ["Ga", 0.6667, 0.8333, 0.3532], ["Ga", 0.5, 0.0, 0.3532], ["Ga", 0.6667, 0.3333, 0.3532], ["Ga", 0.8333, 0.6667, 0.3532], ["Ga", 0.8333, 0.1667, 0.3532], ["N", 0.1667, 0.6667, 0.3404], ["N", 0.3333, 1.0, 0.3404], ["N", 0.1667, 0.1667, 0.3404], ["N", 0.3333, 0.5, 0.3404], ["N", 0.5, 0.8333, 0.3404], ["N", 0.5, 0.3333, 0.3404], ["N", 0.6667, 0.6667, 0.3404], ["N", 0.8333, 1.0, 0.3404], ["N", 0.6667, 0.1667, 0.3404], ["N", 0.8333, 0.5, 0.3404], ["N", 0.0, 0.8333, 0.3404], ["N", 1.0, 0.3333, 0.3404], ["H", 0.3333, 1.0, 0.32], ["H", 0.1667, 0.1667, 0.32], ["H", 0.3333, 0.5, 0.32], ["H", 0.5, 0.8333, 0.32], ["H", 0.6667, 0.6667, 0.32], ["H", 0.6667, 0.1667, 0.32], ["H", 0.8333, 0.5, 0.32], ["H", 0.0, 0.8333, 0.32], ["H", 1.0, 0.3333, 0.32], ["Ga", 0.0013, 0.5009, 0.0005], ["Ga", 0.1629, 0.8317, 0.0014], ["Ga", 0.0, 0.9974, 0.0009], ["Ga", 0.1679, 0.3357, 0.9992], ["Ga", 0.3321, 0.6664, 0.0022], ["Ga", 0.3327, 0.1673, 0.9983], ["Ga", 0.5022, 0.5036, 0.0001], ["Ga", 0.6656, 0.8342, 0.0001], ["Ga", 0.5031, 0.0002, 0.9981], ["Ga", 0.667, 0.3335, 0.9998], ["Ga", 0.8288, 0.6634, 0.0018], ["Ga", 0.835, 0.167, 0.9998], ["N", 0.165, 0.6674, 0.0138], ["N", 0.3309, 0.9997, 0.0124], ["N", 0.167, 0.1691, 0.012], ["N", 0.3342, 0.4987, 0.013], ["N", 0.4974, 0.8319, 0.0132], ["N", 0.4997, 0.3333, 0.0116], ["N", 0.6645, 0.6658, 0.0148], ["N", 0.8346, 0.0008, 0.0125], ["N", 0.6679, 0.1673, 0.0123], ["N", 0.8338, 0.497, 0.0125], ["N", 0.9954, 0.8298, 0.0138], ["N", 0.0003, 0.3329, 0.0125], ["Ga", 0.1663, 0.667, 0.0524], ["Ga", 0.3334, 0.0004, 0.0514], ["Ga", 0.1673, 0.1676, 0.0514], ["Ga", 0.3338, 0.4995, 0.0519], ["Ga", 0.5, 0.8336, 0.052], ["Ga", 0.4997, 0.3334, 0.0513], ["Ga", 0.666, 0.6665, 0.0526], ["Ga", 0.8334, 0.9999, 0.0517], ["Ga", 0.6666, 0.1664, 0.0515], ["Ga", 0.8334, 0.4993, 0.0519], ["Ga", 0.9992, 0.8328, 0.0524], ["Ga", 0.0001, 0.3329, 0.0517], ["N", 0.0, 0.5, 0.0647], ["N", 0.1667, 0.8333, 0.0647], ["N", 0.0, 0.0, 0.0647], ["N", 0.1667, 0.3333, 0.0647], ["N", 0.3333, 0.6667, 0.0647], ["N", 0.3333, 0.1667, 0.0647], ["N", 0.5, 0.5, 0.0647], ["N", 0.6667, 0.8333, 0.0647], ["N", 0.5, 0.0, 0.0647], ["N", 0.6667, 0.3333, 0.0647], ["N", 0.8333, 0.6667, 0.0647], ["N", 0.8333, 0.1667, 0.0647], ["Ga", 0.0, 0.5, 0.1038], ["Ga", 0.1667, 0.8333, 0.1038], ["Ga", 0.0, 0.0, 0.1038], ["Ga", 0.1667, 0.3333, 0.1038], ["Ga", 0.3333, 0.6667, 0.1038], ["Ga", 0.3333, 0.1667, 0.1038], ["Ga", 0.5, 0.5, 0.1038], ["Ga", 0.6667, 0.8333, 0.1038], ["Ga", 0.5, 0.0, 0.1038], ["Ga", 0.6667, 0.3333, 0.1038], ["Ga", 0.8333, 0.6667, 0.1038], ["Ga", 0.8333, 0.1667, 0.1038], ["N", 0.1667, 0.6667, 0.1166], ["N", 0.3333, 1.0, 0.1166], ["N", 0.1667, 0.1667, 0.1166], ["N", 0.3333, 0.5, 0.1166], ["N", 0.5, 0.8333, 0.1166], ["N", 0.5, 0.3333, 0.1166], ["N", 0.6667, 0.6667, 0.1166], ["N", 0.8333, 1.0, 0.1166], ["N", 0.6667, 0.1667, 0.1166], ["N", 0.8333, 0.5, 0.1166], ["N", 0.0, 0.8333, 0.1166], ["N", 1.0, 0.3333, 0.1166], ["Ga", 0.1667, 0.6667, 0.1557], ["Ga", 0.3333, 1.0, 0.1557], ["Ga", 0.1667, 0.1667, 0.1557], ["Ga", 0.3333, 0.5, 0.1557], ["Ga", 0.5, 0.8333, 0.1557], ["Ga", 0.5, 0.3333, 0.1557], ["Ga", 0.6667, 0.6667, 0.1557], ["Ga", 0.8333, 1.0, 0.1557], ["Ga", 0.6667, 0.1667, 0.1557], ["Ga", 0.8333, 0.5, 0.1557], ["Ga", 0.0, 0.8333, 0.1557], ["Ga", 1.0, 0.3333, 0.1557], ["N", 0.0, 0.5, 0.1685], ["N", 0.1667, 0.8333, 0.1685], ["N", 0.0, 0.0, 0.1685], ["N", 0.1667, 0.3333, 0.1685], ["N", 0.3333, 0.6667, 0.1685], ["N", 0.3333, 0.1667, 0.1685], ["N", 0.5, 0.5, 0.1685], ["N", 0.6667, 0.8333, 0.1685], ["N", 0.5, 0.0, 0.1685], ["N", 0.6667, 0.3333, 0.1685], ["N", 0.8333, 0.6667, 0.1685], ["N", 0.8333, 0.1667, 0.1685], ["Ga", 0.0, 0.5, 0.2077], ["Ga", 0.1667, 0.8333, 0.2077], ["Ga", 0.0, 0.0, 0.2077], ["Ga", 0.1667, 0.3333, 0.2077], ["Ga", 0.3333, 0.6667, 0.2077], ["Ga", 0.3333, 0.1667, 0.2077], ["Ga", 0.5, 0.5, 0.2077], ["Ga", 0.6667, 0.8333, 0.2077], ["Ga", 0.5, 0.0, 0.2077], ["Ga", 0.6667, 0.3333, 0.2077], ["Ga", 0.8333, 0.6667, 0.2077], ["Ga", 0.8333, 0.1667, 0.2077], ["N", 0.1667, 0.6667, 0.2205], ["N", 0.3333, 1.0, 0.2205], ["N", 0.1667, 0.1667, 0.2205], ["N", 0.3333, 0.5, 0.2205], ["N", 0.5, 0.8333, 0.2205], ["N", 0.5, 0.3333, 0.2205], ["N", 0.6667, 0.6667, 0.2205], ["N", 0.8333, 1.0, 0.2205], ["N", 0.6667, 0.1667, 0.2205], ["N", 0.8333, 0.5, 0.2205], ["N", 0.0, 0.8333, 0.2205], ["N", 1.0, 0.3333, 0.2205], ["H", 0.3333, 1.0, 0.2408], ["H", 0.1667, 0.1667, 0.2408], ["H", 0.3333, 0.5, 0.2408], ["H", 0.5, 0.8333, 0.2408], ["H", 0.6667, 0.6667, 0.2408], ["H", 0.6667, 0.1667, 0.2408], ["H", 0.8333, 0.5, 0.2408], ["H", 0.0, 0.8333, 0.2408], ["H", 1.0, 0.3333, 0.2408], ["O", 0.5257, 0.0149, 0.5951], ["O", 0.2696, 0.3094, 0.7306], ["O", 0.1922, 0.5449, 0.9241], ["O", 0.4435, 0.5332, 0.8598], ["O", 0.1742, 0.385, 0.9626], ["O", 0.6907, 0.6793, 0.9243], ["P", 0.4164, 0.8877, 0.6102], ["O", 0.7191, 0.8005, 0.967], ["O", 0.1059, 0.8769, 0.837], ["O", 0.7907, 0.6215, 0.9656], ["P", 0.3471, 0.4122, 0.836], ["O", 0.0907, 0.372, 0.7099], ["P", 0.1368, 0.4993, 0.8943], ["O", 0.8114, 0.3593, 0.7881], ["O", 0.2376, 0.7128, 0.7642], ["P", 0.1385, 0.2432, 0.614], ["P", 0.5589, 0.7385, 0.6138], ["O", 0.0476, 0.1027, 0.6005], ["P", 0.0802, 0.9046, 0.9479], ["P", 0.7751, 0.2128, 0.7995], ["P", 0.056, 0.9336, 0.8607], ["O", 0.9037, 0.1674, 0.869], ["O", 0.002, 0.0708, 0.6607], ["O", 0.8638, 0.3422, 0.642], ["O", 0.2725, 0.5127, 0.8321], ["O", 0.3118, 0.7807, 0.5906], ["O", 0.6907, 0.3629, 0.5948], ["O", 0.3944, 0.9811, 0.7577], ["O", 0.0051, 0.4661, 0.5996], ["P", 0.0967, 0.5013, 0.6952], ["O", 0.5345, 0.5434, 0.9632], ["O", 0.842, 0.1616, 0.9619], ["O", 0.5249, 0.4553, 0.5956], ["O", 0.4034, 0.7191, 0.7273], ["O", 0.7886, 0.6238, 0.597], ["O", 0.2461, 0.2853, 0.8518], ["P", 0.1742, 0.5192, 0.9547], ["P", 0.266, 0.6423, 0.739], ["P", 0.7132, 0.046, 0.9474], ["O", 0.2532, 0.2585, 0.634], ["O", 0.4664, 0.2072, 0.9259], ["O", 0.2232, 0.8683, 0.797], ["P", 0.2219, 0.9727, 0.6151], ["O", 0.7336, 0.9885, 0.8313], ["O", 0.4538, 0.6477, 0.5913], ["O", 0.7399, 0.9672, 0.9264], ["O", 0.834, 0.1476, 0.7812], ["O", 0.8447, 0.2476, 0.8281], ["P", 0.8449, 0.5018, 0.8032], ["P", 0.2177, 0.8364, 0.828], ["O", 0.8371, 0.2067, 0.599], ["P", 0.7873, 0.1209, 0.8497], ["O", 0.5877, 0.6679, 0.6351], ["P", 0.5809, 0.3272, 0.6529], ["O", 0.1352, 0.6079, 0.7198], ["O", 0.5328, 0.1938, 0.64], ["P", 0.5577, 0.1843, 0.9475], ["O", 0.1806, 0.0372, 0.8778], ["P", 0.8667, 0.4544, 0.6639], ["O", 0.6406, 0.1257, 0.9318], ["O", 0.2209, 0.0148, 0.9322], ["P", 0.3649, 0.6166, 0.8547], ["O", 0.1306, 0.8229, 0.9648], ["O", 0.1719, 0.5609, 0.6707], ["P", 0.0065, 0.1726, 0.7806], ["O", 0.6186, 0.1179, 0.8037], ["O", 0.4554, 0.0759, 0.9668], ["O", 0.1424, 0.9782, 0.6387], ["P", 0.3006, 0.2889, 0.6657], ["O", 0.0464, 0.2968, 0.6288], ["O", 0.4669, 0.3484, 0.667], ["O", 0.7617, 0.4768, 0.8271], ["O", 0.9801, 0.0512, 0.9054], ["O", 0.9721, 0.8196, 0.9279], ["O", 0.7066, 0.3712, 0.6737], ["O", 0.2649, 0.2424, 0.9121], ["O", 0.3081, 0.1065, 0.5987], ["O", 0.0097, 0.0345, 0.8499], ["O", 0.4274, 0.4063, 0.8138], ["P", 0.6824, 0.6585, 0.9546], ["O", 0.054, 0.89, 0.6861], ["O", 0.2731, 0.3933, 0.6764], ["O", 0.6581, 0.4661, 0.6356], ["O", 0.1337, 0.3613, 0.8909], ["O", 0.2189, 0.4931, 0.7513], ["O", 0.437, 0.8511, 0.7963], ["O", 0.0374, 0.5106, 0.9637], ["O", 0.9865, 0.0325, 0.7794], ["O", 0.2832, 0.6158, 0.8799], ["O", 0.9259, 0.5936, 0.6532], ["O", 0.0407, 0.9954, 0.9649], ["O", 0.3038, 0.6495, 0.9655], ["O", 0.0185, 0.5144, 0.8872], ["P", 0.9359, 0.3316, 0.6158], ["P", 0.0854, 0.0071, 0.6688], ["O", 0.6843, 0.8543, 0.5977], ["O", 0.0839, 0.2831, 0.8004], ["O", 0.9515, 0.6201, 0.7886], ["O", 0.484, 0.8231, 0.6277], ["O", 0.4636, 0.7664, 0.8469], ["P", 0.3322, 0.8654, 0.7761], ["P", 0.6667, 0.481, 0.6048], ["P", 0.31, 0.1782, 0.9333], ["O", 0.6417, 0.0941, 0.8587], ["O", 0.1219, 0.8562, 0.5965], ["O", 0.6582, 0.3187, 0.9617], ["O", 0.3193, 0.2267, 0.9621], ["O", 0.0302, 0.2433, 0.7508], ["O", 0.3666, 0.9522, 0.8385], ["P", 0.1645, 0.3478, 0.7353], ["O", 0.3279, 0.929, 0.6284], ["O", 0.2199, 0.3558, 0.5932], ["O", 0.1816, 0.6949, 0.8356], ["O", 0.7107, 0.8421, 0.8785], ["Ta", 0.5351, 0.9475, 0.8281], ["Ta", 0.1005, 0.1746, 0.8804], ["Ta", 0.8203, 0.8568, 0.9042], ["O", 0.6071, 0.9573, 0.9688], ["O", 0.2444, 0.1401, 0.677], ["O", 0.9305, 0.4334, 0.6907], ["O", 0.9389, 0.8158, 0.8763]]}, "definitions": "The barrier for holes is the channel's valence edge less the insulator's, and that for electrons is the insulator's conduction edge less the channel's. By our own rule, the glass's valence edge passes over one filled level for every 20 anions, which in oxides usually puts it 0.2 to 0.7 eV under the highest, and with nitrogen can put it further. Its conduction edge passes over up to as many empty levels that are spread over fewer than ten atoms.", "run_times": ["r²SCAN and HSE06 on the channel's crystal (4 atoms): 11 s on 16 vCPUs (Intel Xeon).", "melt, quench and vibrations of the glass with PET-MAD, 6 runs (105 atoms): 2,203 to 3,036 s each on 4 vCPUs (AMD EPYC).", "r²SCAN relaxation of the glass in the DFT code, 6 runs (105 atoms): 554 to 1,867 s each on 16 vCPUs (AMD EPYC, Intel Xeon).", "levels of the glass in the DFT code, once with HSE06 and twice with dielectric-dependent PBE0, 6 runs (105 atoms): 266 to 428 s each on 16 vCPUs (AMD EPYC).", "melt and quench of the insulator on the channel with PET-MAD, 10 runs (289 atoms): 848 to 1,522 s each on 16 vCPUs (AMD EPYC, Intel Xeon).", "r²SCAN relaxation of the stack in the DFT code, 10 runs (379 atoms): 625 to 2,402 s each on 16 vCPUs (AMD EPYC, Intel Xeon)."]}